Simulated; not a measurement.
{"material": "amorphous Al₆₄Zn₃₆ oxide", "nominal_atomic_percent": {"Al": 27.59, "O": 56.9, "Zn": 15.52}, "how_its_cells_were_made": "The learned potential PET-MAD-S 1.6 cooled 6 melts of about 101 atoms (starting temperature 2800 to 3400 K) at 62 to 75 K/ps, with its pressure corrected to DFT's, to 45% of their starting temperature, and then to 300 K in a few ps. VASP, in r²SCAN+rVV10 without spin, then relaxed each glass's atoms and volume at 0 K. Springs kept the hot anions from pairing. So fast a quench leaves more disorder than a real glass has, and the composition may really crystallise or unmix.", "cells": 6, "density": {"method": "The volume that VASP's r²SCAN+rVV10 gave after the learned potential's quench.", "known_error": "It was 4% from the measured density (root mean square) in 45 oxide glasses and dense films.", "g_per_cm3": 3.84}, "thermal_conductivity": {"method": "Calculated by the harmonic theory of Allen and Feldman, in r²SCAN+rVV10 without spin, by our plane-wave PAW DFT code. That relaxed each cell's atoms again at its volume, to 0.003 eV/Å, and found its force constants by perturbation theory, at 500 eV and Γ. They were interpolated to 4×4×4 wavevectors, with the long-ranged forces of the Born charges. A mode's diffusivity sums its couplings to the others by the heat flux, and we gave that sum's delta function a Gaussian's standard deviation of 1.3 to 1.4 meV, which is four spacings of the lower half of the modes. The modes have Bose–Einstein statistics, and the structure is frozen at every temperature. Anharmonicity, the long free paths of sound waves, any electrons' heat and a film's interfaces are left out.", "known_error": "It usually reads low, and it failed its check on films. For about 55 bulk oxide glasses at room temperature, it gave a median 0.8 of the measured value, and 0.65 to 1.1 for eight in ten. About a quarter of those were measured as diffusivities, which we multiplied by our own heat capacities. For 19 oxide and nitride films the median was 0.8 too, but that range was 0.5 to 1.6, and it predicted the changes between one laboratory's films no better than assuming none. In–Zn and In–Ga–Zn oxides read 0.45 to 0.75, and no oxide of Hf or Zr could be checked. Other temperatures are nearly unchecked, and the cold values can be much lower still, as Si₃N₄'s was at 100 K.", "numerical_tests": "In tests on three to fourteen oxide cells each, other k-points, a higher cutoff or HSE06 moved the value at 300 K by under 2%. Twice the atoms moved Al₂O₃'s by 2%, and SiO₂'s by −1 ± 8%. VASP's force constants, with our own sum, agreed within 3% in two cells.", "at_300_k_w_per_m_k": 1.01, "its_standard_error_over_the_cells": 0.03, "by_cell_at_300_k_w_per_m_k": {"1": 0.922, "2": 1.1, "3": 0.979, "4": 1.06, "5": 0.986, "6": 0.988}, "thermal_diffusivity_at_300_k_mm2_per_s": 0.405, "by_temperature_w_per_m_k": {"100 K": 0.456, "150 K": 0.663, "200 K": 0.815, "250 K": 0.925, "300 K": 1.01, "400 K": 1.11, "500 K": 1.17, "600 K": 1.21}}, "minimum_thermal_conductivity": {"method": "Cahill and Pohl's formula, for comparison, with the speeds of sound from Voigt's averages of VASP's r²SCAN+rVV10 elastic constants. For those a learned potential proposed how the ions follow a strain.", "known_error": "For about 75 oxides and nitrides, the value at 300 K was a median 1.0 times the measured one, and 0.7 to 1.6 for eight in ten. Such cells' Young's moduli average about a fifth under the measured ones, so the speeds are probably a tenth low.", "longitudinal_and_transverse_speeds_km_per_s": [6.35, 3.41], "at_300_k_w_per_m_k": 1.2, "at_high_temperature_w_per_m_k": 1.4}, "thermodynamics": {"method": "Our harmonic sums over the same r²SCAN+rVV10 modes of our DFT code, at constant volume.", "known_error": "They weren't checked against measurements. They leave out anharmonicity, expansion, the glass transition and the configurational entropy.", "heat_capacity_j_per_g_k": {"100 K": 0.24, "150 K": 0.373, "200 K": 0.486, "250 K": 0.576, "300 K": 0.647, "400 K": 0.743, "500 K": 0.801, "600 K": 0.837}, "vibrational_entropy_at_300_k_j_per_k_and_mole_of_atoms": 16.7, "zero_point_energy_mev_per_atom": 80.8}, "vibrations": {"method": "Our sums over the same harmonic r²SCAN+rVV10 modes and Allen–Feldman diffusivities of our DFT code, with the cells pooled. A participation ratio is 1 where all atoms share a mode's energy equally.", "known_error": "They weren't checked against measurements. In four cells of various glasses, VASP's wavenumbers agreed within about 5 cm⁻¹ (root mean square). So small a cell describes the lowest band poorly, and overstates a localised mode's participation ratio.", "columns": ["per cent of the modes", "their mean diffusivity in mm²/s", "per cent of the conductivity at 300 K", "their mean participation ratio at Γ", "per cent of the infrared intensity at Γ, by the Born charges of every cell"], "by_wavenumber_per_cm": {"0 to 100": [6.4, 0.625, 14.1, 0.18, 0.8], "100 to 200": [16.1, 0.472, 25.9, 0.33, 3.2], "200 to 300": [14.1, 0.463, 20.7, 0.46, 5.2], "300 to 400": [13.4, 0.415, 15.8, 0.44, 9.3], "400 to 500": [11.6, 0.36, 10.3, 0.39, 11.2], "500 to 600": [9.6, 0.253, 5.1, 0.31, 13.6], "600 to 700": [9.6, 0.218, 3.5, 0.27, 20.1], "700 to 800": [9.5, 0.208, 2.7, 0.22, 20.3], "800 to 900": [7.0, 0.222, 1.6, 0.16, 12.5], "900 to 1000": [2.4, 0.181, 0.4, 0.09, 2.9], "1000 to 1100": [0.4, 0.04, 0.0, 0.02, 1.0]}}, "dielectric_response": {"method": "Perturbation theory in r²SCAN+rVV10 by our DFT code, on a shifted 2×2×2 mesh, with the ions' part from the harmonic modes at Γ. One soft mode can dominate that part in a cell, so these are medians over every cell.", "known_error": "These weren't themselves checked against measurements. In 356 oxide cells both constants were a median 2% above those of a method in VASP, whose static constant erred by about 25% against measured oxides. That one was 1.6 to 1.8 times too high for five of nine films with much La or Zr, and only 0.4 to 0.6 of the four highest measured constants, those of Nb₂O₅, SrTa₂O₆, LaLuO₃ and a bismuth borate.", "electronic_dielectric_constant": 3.05, "static_dielectric_constant": 9.32, "mean_born_charges_e": {"Al": 2.7, "O": -1.86, "Zn": 2.05}}, "run_times": ["r²SCAN+rVV10 relaxation, perturbation theory with a field and Allen–Feldman sums in our DFT code, 6 runs (100 to 102 atoms): 367 to 423 s each on 16 vCPUs (AMD EPYC)."]}